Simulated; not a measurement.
{"formula": "YCu3S3", "space_group": "R-3", "property": "lattice thermal conductivity", "of": {"temperature_K": 300}, "method": {"name": "the phonons' Boltzmann equation with three-phonon, four-phonon and isotope scattering, and wave-like tunnelling between branches, on forces from r²SCAN", "program": "The DFT code, phono3py 4.13 and FourPhonon 1.3, with our own scripts for the force constants", "known_error": "In our test of r²SCAN near 300 K on 7 crystals with such strongly damped phonons, it was typically a factor of 1.4 from the measured value, and mostly too low."}, "notes": ["The crystal is taken as perfectly ordered, and any mixing of its elements on one kind of site, as in a solid solution, would usually lower the conductivity, and greatly if their masses differ widely.", "The conductivity is a mean over directions, for the perfect lattice as it is at 0 K, whether or not that survives to this temperature.", "The force constants were fitted to the forces in 100 randomly displaced supercells, with Born charges found by perturbation theory with r²SCAN.", "The strongest bonds set the cubic forces' share, which says little of a loosely held atom.", "The carriers' medians are weighted by the heat that each mode carries, and that of the free path needn't be the product of the other two. These medians follow whichever modes still carry the heat, so more scattering can raise them.", "Branches are counted from the lowest at each wavevector.", "The phonons' mesh has 729 wavevectors, and a listed mode's share of the heat is that of all its equivalent wavevectors together. The modes nearest Γ also stand for the longer waves that the mesh misses, so their shares, and those of the lowest frequencies, depend on the mesh. The four-phonon rates are sampled at random, so the lifetime and share of a mode that is scattered mostly that way can be far off.", "Tunnelling between branches is in the conductivity, and is left out of the shares of the heat and of the medians.", "Wavevectors q are in the reciprocal axes of the conventional cell.", "The remaining notes are on the crystal's structure and ground state.", "r²SCAN puts Cu's and Ag's filled d levels too high, so such a compound's gap is typically 0.6 to 1.1 eV too narrow, and can close."], "caution": "Some of these results are doubtful; see the notes after them.", "values": {"conductivity_W_per_m_K": 1.2, "conductivity_by_axis_W_per_m_K": {"a": 1.3, "b": 1.3, "c": 1.1}, "isotopically_pure_conductivity_W_per_m_K": 1.3, "conductivity_in_100_nm_grains_W_per_m_K": 1.0, "conductivity_by_axis_within_one_100_nm_grain_W_per_m_K": {"a": 1.1, "b": 1.1, "c": 0.85}, "frequency_below_which_heat_is_carried_in_100_nm_grains_cm-1": {"50%": 45, "90%": 94}, "percent_of_heat_by_the_lowest_three_branches_in_100_nm_grains": 85, "lattice_thermal_diffusivity_mm2_per_s": 0.57, "isochoric_heat_capacity_MJ_per_m3_K": 2.2, "heat_carriers": {"median_free_path_nm": 17, "median_speed_km_per_s": 2.5, "median_lifetime_ps": 6.5, "percent_of_heat_capacity_that_carries_half_the_heat": 0.46}, "frequency_below_which_heat_is_carried_cm-1": {"50%": 42, "90%": 79}, "percent_of_heat_by_frequency_cm-1": {"0 to 20": 7, "20 to 40": 40, "40 to 60": 32, "60 to 80": 12, "80 to 100": 2, "100 to 120": 1, "120 to 140": 1, "140 to 160": 0, "over 160": 5}, "percent_of_heat_by_branch": {"1": 26, "2": 32, "3": 30, "4": 1, "5": 0, "6": 0, "7 to 42": 10}, "modes_that_carry_the_most_heat": [{"branch": 3, "at": "q = (1/9, 0, 0)", "equivalent_wavevectors": 6, "frequency_cm-1": 33, "speed_km_per_s": 4.9, "lifetime_ps": 14, "percent_of_heat": 8.3}, {"branch": 3, "at": "q = (0, 0, 1/3)", "equivalent_wavevectors": 2, "frequency_cm-1": 31, "speed_km_per_s": 5.2, "lifetime_ps": 25, "percent_of_heat": 5.5}, {"branch": 2, "at": "q = (1/9, 0, 0)", "equivalent_wavevectors": 6, "frequency_cm-1": 19, "speed_km_per_s": 3.0, "lifetime_ps": 19, "percent_of_heat": 4.2}, {"branch": 2, "at": "q = (1/9, 0, 1/3)", "equivalent_wavevectors": 6, "frequency_cm-1": 26, "speed_km_per_s": 2.9, "lifetime_ps": 19, "percent_of_heat": 3.4}, {"branch": 2, "at": "q = (0, 1/9, 1/3)", "equivalent_wavevectors": 6, "frequency_cm-1": 26, "speed_km_per_s": 2.9, "lifetime_ps": 18, "percent_of_heat": 3.3}, {"branch": 3, "at": "q = (1/9, 0, 1/3)", "equivalent_wavevectors": 6, "frequency_cm-1": 42, "speed_km_per_s": 4.5, "lifetime_ps": 7.8, "percent_of_heat": 3.3}, {"branch": 3, "at": "q = (0, 1/9, 1/3)", "equivalent_wavevectors": 6, "frequency_cm-1": 42, "speed_km_per_s": 4.5, "lifetime_ps": 6.8, "percent_of_heat": 2.9}, {"branch": 1, "at": "q = (1/9, 0, 1/3)", "equivalent_wavevectors": 6, "frequency_cm-1": 23, "speed_km_per_s": 2.8, "lifetime_ps": 13, "percent_of_heat": 2.2}], "heat_capacity_weighted_anharmonic_linewidth_percent_of_frequency": 5.4, "that_linewidth_without_four_phonon_scattering_percent": 3.3, "cubic_forces_at_classical_thermal_displacements_percent_of_harmonic": 24, "four_phonon_percent_of_heat_carrying_phonons_scattering": 27, "tunnelling_percent_of_conductivity": 19}, "structure": {"cell": {"a": 6.658, "c": 19.115}, "sites": [["Y", "6c", 0, 0, 0.1665], ["Cu", "18f", 0.0001, 0.3389, 0.6237], ["S", "18f", -0.0002, 0.334, 0.0824]], "relaxed_in": "r²SCAN", "starting_structure": "a calculated one from the Materials Project"}, "ground_state": {"method": "r²SCAN", "program": "dft", "energy_above_hull_meV_per_atom": 0, "magnetic_order": "none"}, "notes_on_the_results": {"notes": ["The conductivity would be 41% higher without four-phonon scattering, and unchanged in the relaxation-time approximation.", "Our own correction for the longest sound waves, which phono3py's mesh samples poorly, gives 13% of the conductivity.", "The grains' walls are taken to scatter every phonon. The conductivity in grains includes 0.24 W/(m K) of tunnelling, which was calculated again with the walls' scattering added to the modes' widths. The values by axis within one grain include tunnelling.", "Tunnelling isn't calculated again for the mean values without four-phonon scattering and with one isotope of each element, but is held at 0.24 W/(m K).", "By the fitted force constants, the lowest optical mode at Γ is 75 cm⁻¹, with 83% of its kinetic energy on Cu and 16% on S; and the lowest mode of the waves that double the cell, at q = (0, 0, 3/2), is 44 cm⁻¹, moving the atoms mostly perpendicular to c, with 53% of its kinetic energy on Cu, 26% on Y and 22% on S. A mode can be low because its atoms are heavy, so these shares needn't show which atom is held most loosely.", "At 300 K its phonons are strongly damped. Heat then also shifts their frequencies, which is left out, and can change the value by a third or more.", "A separate calculation of its harmonic spectrum, by frozen waves, found no imaginary mode at its own wavevectors.", "The remaining notes are on the crystal's structure and ground state.", "An estimate puts this formula's other structure higher. It rests on a stored DFT result in the DFT code's r²SCAN+rVV10, shifted by a fit to the scale of the DFT code's r²SCAN. Only the shift depends on a structure that a learned potential relaxed."]}, "run_times": {"this_property": ["Drawing of randomly displaced supercells: 2 s on 4 vCPUs (AMD EPYC).", "r²SCAN single point, 104 runs: from 9 s (42 atoms, 9 k-points) to 46 s (70 atoms, 12 k-points) on 16 vCPUs, summing to 32 min.", "r²SCAN DFPT permittivity and Born charges with their ground state (14 atoms, 4×4×4 k-mesh, further k-points of its own for the field's response): 2.2 min on 4 vCPUs (AMD EPYC).", "phono3py and FourPhonon, phonon Boltzmann transport with three-phonon scattering and randomly sampled four-phonon processes, after a fit of force constants to given forces (14 atoms, 729 three-phonon q-points): 7.0 min on 16 vCPUs (AMD EPYC).", "Together these used 10 vCPU-hours."]}}